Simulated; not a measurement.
{"material": "amorphous Tm₀.₉Ba₀.₁O₁.₄₅ on 4H-SiC", "family": "amorphous insulators on GaN and silicon carbide", "design": {"channel": "4H-SiC", "host": "Tm", "guest": "Ba", "share": 0.1, "nitrogen": 0}, "what": "one cell of amorphous Tm₀.₉Ba₀.₁O₁.₄₅", "formula": "Ba4Tm36O58", "method": "Quenched from the melt with the learned potential PET-MAD, which also gave the vibrations, and relaxed with its cell in r²SCAN (our DFT code). The gap with vibrations is from one snapshot, so its difference from the gap at rest is noisy. A gap is at Γ. It passes over one filled level for every 20 anions, and up to as many empty ones that are spread over fewer than ten atoms. The optical permittivity is from r²SCAN in VASP.", "check_against_measurements": {"summary": "Barriers for holes were compared with 18 photoemission values from three groups, mostly of simple oxides on GaN. A change of insulator within one group's values was 0.63 eV off, against 1.03 eV for predicting no change, but among the metal oxides alone it was hardly better than predicting no change. Barriers for electrons failed the same check (1.6 eV off, no better than no change), and oxynitrides, the interface's own dipole and the other properties are unchecked.", "properties": {"barrier for holes": {"bar": "missed, with an error in a change of 0.63 eV, where 0.5 was allowed and predicting no change gives 1.03", "least_change_taken_as_resolved": "0.65 eV"}}, "failed": {"barrier for electrons": "an error in a change of 1.63 eV, against a bar of 0.50 and 1.60 for predicting no change"}}, "known_limit": "Against 12 measured cases on GaN and SiC, ten of this method's conduction edges were within about 0.8 eV, as often high as low. MgO's was about 3 eV too low, and that of an oxide of Al and Ti 1.5 eV too high. So a change in the barrier for electrons between insulators was no better than predicting none. Where our DFT code holds a lanthanide's 4f shell in the core, it uses pslibrary's PAW files with an added f projector. That projector was set by agreement with VASP, so a repeat in VASP isn't wholly independent.", "caveats": ["The learned potential treated Tm as Lu. DFT has Tm with its 4f shell in the core, so the edges leave out any 4f levels.", "By our own rule, a cell is partly crystallised if its cations' strongest Bragg peak is over half a perfect crystal's. Glassy ones have 0.15 to 0.4 of it, and some lie between.", "The hybrid's gaps of these glasses can miss those of real films by about 2 eV either way. Silica's is 9.9 eV against a measured 8.9 (Afanas'ev and Stesmans, 2000), and MgO's barriers on GaN are 2.3 eV for holes and 0.1 for electrons, against a measured 1.2 and 2.8 (Supardan and colleagues, 2019)."], "quench_ps": 13.8, "partly_crystallised": false, "density_g_cm3": 8.659, "optical_permittivity_zz": 3.776, "gap_ev": {"r2scan": 3.902, "hse06": 4.851, "dielectric_dependent_pbe0": 5.715, "dielectric_dependent_pbe0_with_vibrations": 5.562}, "cations": {"Ba": {"anions_around": 5.5, "median_bond_angstrom": 2.699}, "Tm": {"anions_around": 5.944, "median_bond_angstrom": 2.239}}, "largest_force_left_ev_angstrom": 0.025, "structure_from_learned_potential": {"lattice_angstrom": [[11.287, 0.0, 0.0], [0.0, 11.287, 0.0], [0.0, 0.0, 11.287]], "sites_fractional": [["Ba", 0.3416, 0.3066, 0.0071], ["O", 0.8351, 0.7164, 0.7118], ["O", 0.5276, 0.2861, 0.8585], ["Tm", 0.2183, 0.9938, 0.9544], ["Tm", 0.1503, 0.1859, 0.76], ["Tm", 0.8277, 0.1993, 0.6438], ["Tm", 0.0607, 0.9556, 0.4867], ["Tm", 0.6447, 0.1566, 0.9886], ["O", 0.9731, 0.4628, 0.6051], ["O", 0.3651, 0.2155, 0.3122], ["O", 0.2051, 0.3434, 0.4613], ["Tm", 0.5598, 0.6515, 0.9586], ["O", 0.161, 0.6363, 0.0483], ["Tm", 0.8157, 0.8102, 0.5441], ["O", 0.111, 0.964, 0.1196], ["Tm", 0.5387, 0.7147, 0.6781], ["Tm", 0.9929, 0.8037, 0.7727], ["O", 0.5537, 0.2492, 0.12], ["Tm", 0.3491, 0.4025, 0.3378], ["Tm", 0.5005, 0.1181, 0.2374], ["O", 0.961, 0.8036, 0.9591], ["O", 0.9669, 0.2463, 0.7673], ["Tm", 0.8457, 0.9345, 0.0387], ["O", 0.5463, 0.8101, 0.8468], ["Tm", 0.3288, 0.6384, 0.1411], ["Tm", 0.5683, 0.9611, 0.4858], ["O", 0.5009, 0.7484, 0.1243], ["O", 0.6285, 0.1242, 0.3806], ["Tm", 0.8836, 0.6621, 0.3203], ["Tm", 0.2866, 0.9208, 0.6738], ["Ba", 0.4013, 0.4523, 0.7094], ["O", 0.0128, 0.5249, 0.3463], ["Tm", 0.487, 0.9086, 0.0051], ["O", 0.1657, 0.8755, 0.8145], ["Tm", 0.6176, 0.3143, 0.5031], ["Tm", 0.8441, 0.6337, 0.9727], ["O", 0.2098, 0.3581, 0.7812], ["Tm", 0.7929, 0.5299, 0.6419], ["O", 0.935, 0.935, 0.6384], ["O", 0.807, 0.0513, 0.8946], ["Tm", 0.073, 0.4685, 0.1493], ["O", 0.1821, 0.05, 0.3522], ["O", 0.5537, 0.0373, 0.8763], ["O", 0.7773, 0.6331, 0.4807], ["O", 0.1131, 0.146, 0.9432], ["Tm", 0.9383, 0.2207, 0.9594], ["Tm", 0.2494, 0.6962, 0.8753], ["O", 0.7134, 0.8841, 0.3796], ["O", 0.5502, 0.4062, 0.3513], ["O", 0.6435, 0.995, 0.1293], ["O", 0.3847, 0.5991, 0.3442], ["O", 0.2279, 0.7738, 0.248], ["Tm", 0.0422, 0.1189, 0.2329], ["O", 0.9783, 0.7812, 0.4399], ["Tm", 0.683, 0.4094, 0.86], ["Tm", 0.2933, 0.1643, 0.4801], ["O", 0.4453, 0.2658, 0.5793], ["O", 0.2153, 0.8364, 0.5209], ["O", 0.7025, 0.6259, 0.259], ["O", 0.6896, 0.5304, 0.0143], ["O", 0.0946, 0.6351, 0.775], ["O", 0.8523, 0.5053, 0.8301], ["O", 0.2683, 0.4522, 0.1767], ["O", 0.4337, 0.9385, 0.3304], ["O", 0.8782, 0.103, 0.1343], ["Tm", 0.2746, 0.9548, 0.2212], ["O", 0.0268, 0.3029, 0.2448], ["Tm", 0.5828, 0.5916, 0.4051], ["Ba", 0.1238, 0.6195, 0.5318], ["O", 0.3515, 0.7221, 0.7079], ["Tm", 0.0337, 0.4493, 0.7953], ["O", 0.3725, 0.0493, 0.0863], ["Tm", 0.0611, 0.7732, 0.1275], ["O", 0.4169, 0.0224, 0.5825], ["O", 0.7668, 0.2925, 0.9803], ["O", 0.3852, 0.5761, 0.959], ["Tm", 0.0046, 0.3601, 0.4326], ["O", 0.6509, 0.86, 0.6262], ["O", 0.6643, 0.0948, 0.6553], ["Tm", 0.4853, 0.1457, 0.7284], ["O", 0.1663, 0.0761, 0.6028], ["O", 0.3121, 0.8306, 0.0035], ["O", 0.7209, 0.7843, 0.0092], ["O", 0.5912, 0.5038, 0.567], ["Tm", 0.6879, 0.9453, 0.7855], ["O", 0.3136, 0.0805, 0.8064], ["O", 0.0225, 0.3912, 0.9855], ["Ba", 0.7225, 0.3942, 0.1895], ["O", 0.9388, 0.6115, 0.1349], ["O", 0.9424, 0.0657, 0.3825], ["Tm", 0.6686, 0.7982, 0.2006], ["O", 0.5119, 0.7536, 0.4878], ["O", 0.5964, 0.5702, 0.7895], ["Tm", 0.3505, 0.7773, 0.4042], ["O", 0.7211, 0.3434, 0.6829], ["O", 0.8718, 0.8402, 0.204], ["Tm", 0.7812, 0.0401, 0.2985], ["O", 0.8241, 0.2878, 0.4748]]}, "structure_after_r2scan": {"lattice_angstrom": [[11.435, -0.203, -0.138], [-0.203, 11.19, -0.167], [-0.138, -0.167, 11.337]], "sites_fractional": [["Ba", 0.3624, 0.2968, 0.0094], ["O", 0.8418, 0.7149, 0.7073], ["O", 0.5065, 0.314, 0.8409], ["Tm", 0.2165, 0.9932, 0.9563], ["Tm", 0.1467, 0.1766, 0.7578], ["Tm", 0.8198, 0.2091, 0.6324], ["Tm", 0.0641, 0.9534, 0.4863], ["Tm", 0.6819, 0.133, 0.03], ["O", 0.9573, 0.4453, 0.5957], ["O", 0.3549, 0.2186, 0.3083], ["O", 0.2009, 0.3435, 0.4566], ["Tm", 0.5668, 0.6581, 0.9556], ["O", 0.1662, 0.6229, 0.0421], ["Tm", 0.8183, 0.8144, 0.5452], ["O", 0.0935, 0.9594, 0.1172], ["Tm", 0.5373, 0.7105, 0.6731], ["Tm", 0.0015, 0.7965, 0.7692], ["O", 0.5682, 0.2433, 0.127], ["Tm", 0.3427, 0.4073, 0.3329], ["Tm", 0.4942, 0.1211, 0.2452], ["O", 0.9761, 0.7878, 0.9548], ["O", 0.9622, 0.2403, 0.758], ["Tm", 0.8862, 0.9279, 0.0447], ["O", 0.5379, 0.8173, 0.8498], ["Tm", 0.3359, 0.6405, 0.1352], ["Tm", 0.5714, 0.9625, 0.498], ["O", 0.5102, 0.755, 0.119], ["O", 0.6038, 0.1357, 0.4022], ["Tm", 0.8843, 0.657, 0.3172], ["Tm", 0.2909, 0.9164, 0.6748], ["Ba", 0.3903, 0.4522, 0.7085], ["O", 0.0096, 0.5165, 0.3434], ["Tm", 0.4803, 0.9154, 0.013], ["O", 0.176, 0.8684, 0.8146], ["Tm", 0.599, 0.3196, 0.4992], ["Tm", 0.8447, 0.631, 0.9695], ["O", 0.1989, 0.3541, 0.7675], ["Tm", 0.7825, 0.537, 0.6423], ["O", 0.952, 0.9299, 0.6393], ["O", 0.8196, 0.0417, 0.9121], ["Tm", 0.0781, 0.4596, 0.1379], ["O", 0.1754, 0.0471, 0.3503], ["O", 0.5668, 0.0533, 0.8966], ["O", 0.7743, 0.6331, 0.4763], ["O", 0.0966, 0.1277, 0.934], ["Tm", 0.937, 0.2209, 0.9433], ["Tm", 0.2527, 0.6927, 0.8731], ["O", 0.7269, 0.9146, 0.3893], ["O", 0.5417, 0.4116, 0.3466], ["O", 0.6139, 0.9933, 0.1486], ["O", 0.3861, 0.6041, 0.3353], ["O", 0.228, 0.7694, 0.2456], ["Tm", 0.036, 0.1126, 0.237], ["O", 0.977, 0.7776, 0.4403], ["Tm", 0.6783, 0.4045, 0.8581], ["Tm", 0.2916, 0.1692, 0.4778], ["O", 0.4396, 0.2628, 0.5802], ["O", 0.2134, 0.8342, 0.5194], ["O", 0.6991, 0.6381, 0.2557], ["O", 0.6878, 0.5298, 0.0115], ["O", 0.0983, 0.629, 0.7641], ["O", 0.8528, 0.501, 0.8269], ["O", 0.2722, 0.4487, 0.1678], ["O", 0.4197, 0.9476, 0.3377], ["O", 0.8536, 0.0973, 0.1564], ["Tm", 0.2676, 0.9548, 0.2209], ["O", 0.0267, 0.2966, 0.2335], ["Tm", 0.5806, 0.6006, 0.3987], ["Ba", 0.1207, 0.6158, 0.5299], ["O", 0.3505, 0.7173, 0.7017], ["Tm", 0.0295, 0.444, 0.7835], ["O", 0.3615, 0.0548, 0.0902], ["Tm", 0.0694, 0.7556, 0.1249], ["O", 0.4275, 0.0147, 0.6], ["O", 0.7684, 0.2905, 0.9768], ["O", 0.3909, 0.5829, 0.9525], ["Tm", 0.0021, 0.3509, 0.4242], ["O", 0.6584, 0.8567, 0.6359], ["O", 0.6692, 0.0932, 0.6678], ["Tm", 0.4906, 0.1476, 0.7393], ["O", 0.1792, 0.0722, 0.6012], ["O", 0.3027, 0.8286, 0.0163], ["O", 0.7346, 0.7977, 0.0038], ["O", 0.5772, 0.5217, 0.5654], ["Tm", 0.6868, 0.943, 0.8029], ["O", 0.315, 0.0854, 0.8172], ["O", 0.0292, 0.3863, 0.9715], ["Ba", 0.7232, 0.4069, 0.1879], ["O", 0.9428, 0.5961, 0.1289], ["O", 0.9534, 0.0891, 0.4014], ["Tm", 0.6837, 0.8161, 0.1996], ["O", 0.514, 0.7645, 0.4835], ["O", 0.6155, 0.5797, 0.7875], ["Tm", 0.3485, 0.7805, 0.4045], ["O", 0.7106, 0.3477, 0.6693], ["O", 0.8847, 0.8191, 0.1994], ["Tm", 0.7784, 0.0931, 0.3373], ["O", 0.806, 0.2682, 0.4479]]}, "run_times": ["r²SCAN and HSE06 on the channel's crystal in our DFT code (8 atoms): 8 s on 16 vCPUs (Intel Xeon).", "melt, quench and vibrations of the glass with PET-MAD, 6 runs (98 atoms): 1,372 to 1,481 s each on 4 vCPUs (AMD EPYC).", "r²SCAN relaxation of the glass in our DFT code, 6 runs (98 atoms): 196 to 450 s each on 16 vCPUs (AMD EPYC).", "levels of the glass in our DFT code, once with HSE06 and twice with dielectric-dependent PBE0, 6 runs (98 atoms): 214 to 361 s each on 16 vCPUs (AMD EPYC).", "melt and quench of the insulator on the channel with PET-MAD, 10 runs (273 atoms): 644 to 1,509 s each on 16 vCPUs (AMD EPYC, Intel Xeon).", "r²SCAN relaxation of the stack in our DFT code, 10 runs (369 atoms): 241 to 536 s each on 16 vCPUs (AMD EPYC)."]}